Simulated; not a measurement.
{"formula": "Na6AuF12", "space_group": "P-1", "property": "magnetic ground state among collinear orders", "method": {"name": "r²SCAN", "program": "dft", "known_error": "On insulators without a U in our tests, it told rightly whether a magnet has a net moment or is an antiferromagnet in 124 of 135, missed measured ordered moments by 0.4 μB on average, and gave an order to 9 of 22 that really have none. Its competing phases and elements may have used any of our builds. Put on one zero, their energies agreed within 0.13 meV per atom in nine of ten, but about one magnetic run in fifty ended in another state."}, "notes": ["The moments are spins alone, and a site's is that within a sphere whose radius is about 0.4 of its atom's shortest bond.", "A label such as F5 counts that element's sites, in the structure's order.", "The values with spin–orbit coupling rest on a further run, with no atom moved and the spins started along c. All the others leave it out.", "Where the moments lie on non-metals, the gap in r²SCAN can be far narrower than a hybrid functional's."], "caution": "Some of these results are doubtful; see the notes after them.", "values": {"magnetic_order": "ferromagnetic", "kind_of_order_is_decided_in_this_method": false, "net_moment_μB_per_formula_unit": 1.0, "magnetisation_T": 0.045, "site_moments_μB": {"F5": 0.04, "F6": 0.45}, "with_spin_orbit": {"sizes_of_spin_moments_μB": {"F": {"from": 0.0, "to": 0.45}}, "net_spin_moment_μB_per_formula_unit": 1.0}, "without_it_on_the_same_k_points": {"sizes_of_spin_moments_μB": {"F": {"from": 0.0, "to": 0.45}}, "net_spin_moment_μB_per_formula_unit": 1.0}, "list_of_orders": [{"order": "parallel spins", "energy_meV_per_magnetic_atom": 0}, {"order": "parallel spins on F with the smaller F opposed", "energy_meV_per_magnetic_atom": 9.2}, {"order": "no moments", "energy_meV_per_magnetic_atom": 64}]}, "structure": {"cell": {"a": 6.22, "b": 6.241, "c": 6.983, "alpha": 73.37, "beta": 84.15, "gamma": 89.21}, "sites": [["Na", "2i", 0.1106, 0.3547, 0.3844], ["Na", "2i", 0.3476, 0.6341, 0.8452], ["Na", "2i", 0.4593, 0.7481, 0.3531], ["Au", "1a", 0, 0, 0], ["F", "2i", 0.0282, 0.281, 0.0558], ["F", "2i", 0.0654, 0.8721, 0.2717], ["F", "2i", 0.2325, 0.524, 0.5991], ["F", "2i", 0.2994, 0.0075, 0.9036], ["F", "2i", 0.3559, 0.5506, 0.1662], ["F", "2i", 0.4174, 0.1128, 0.4023]], "relaxed_in": "r²SCAN", "starting_structure": "a calculated one from the Alexandria database"}, "ground_state": {"method": "r²SCAN", "program": "dft", "energy_above_hull_meV_per_atom": 49}, "notes_on_the_results": {"notes": ["A rougher run with slight opposed spins ended close enough in energy to parallel spins that those may not be the lowest, so the kind of order isn't decided.", "By their coarse meshes of k-points, the list's energies can be several meV off.", "The crystal's relaxation moved far from the starting structure.", "The crystal's relaxation began in space group R-3 with 19 atoms in the primitive cell, and didn't keep that symmetry.", "This is the lowest state found from 11 collinear starts. The list's distances and energies, per magnetic atom, are from rougher runs with fewer k-points, on the structure relaxed from parallel spins. One rougher run, whose opposed spins are slight within the atomic spheres, ended 13.1 meV per magnetic atom above parallel spins, and isn't counted among the other states. So parallel spins may lead by less or not at all. The atoms that count as magnetic here are 1/6 of the F."]}}